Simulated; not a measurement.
{"formula": "Ba2Sr2P2O", "space_group": "I4/mmm", "property": "electronic permittivity and Born charges", "method": {"name": "HSE06 perturbation theory, with the ions held, on the structure from r²SCAN+rVV10", "program": "dft", "known_error": "In our tests of HSE06 on 19 crystals without moments, the electronic permittivity was typically 2% from the measured one, and at worst 35% too low."}, "notes": ["The indices and the reflectance, at normal incidence, hold well below the gap and above the vibrations, and the polarisability is by Clausius and Mossotti's relation. A single permittivity is a mean over directions, and the single index and the reflectance follow from the mean electronic permittivity. The principal indices are listed lowest first, and the birefringence is their spread.", "Tensors have x along a and y in the plane of a and b, and a Born tensor is that of the atom at its site's listed position, with a row for each direction of the field.", "The structure's stability wasn't tested in HSE06."], "caution": "Some of these results are doubtful; see the notes after them.", "values": {"electronic_permittivity": 6.51, "refractive_index": 2.55, "principal_refractive_indices": [2.459, 2.597, 2.597], "birefringence": 0.138, "reflectance_below_the_gap": 0.191, "electronic_polarisability_Å3_per_formula_unit": 30.4, "electronic_permittivity_tensor": [[6.75, 0, 0], [0, 6.75, 0], [0, 0, 6.05]], "born_charges_e": [{"site": "Ba", "mean": 2.56, "tensor": [[2.59, 0, 0], [0, 2.59, 0], [0, 0, 2.5]]}, {"site": "Sr", "mean": 2.38, "tensor": [[2.69, 0, 0], [0, 2.23, 0], [0, 0, 2.22]]}, {"site": "P", "mean": -3.42, "tensor": [[-3.49, 0, 0], [0, -3.49, 0], [0, 0, -3.27]]}, {"site": "O", "mean": -3.04, "tensor": [[-3.11, 0, 0], [0, -3.11, 0], [0, 0, -2.91]]}]}, "structure": {"cell": {"a": 4.855, "c": 16.71}, "sites": [["Ba", "4e", 0, 0, 0.1734], ["Sr", "4c", 0, 0.5, 0], ["P", "4e", 0, 0, 0.3697], ["O", "2a", 0, 0, 0]], "relaxed_in": "r²SCAN+rVV10", "starting_structure": "a calculated one, made by putting other elements into a structure from the Materials Project or the Crystallography Open Database and relaxing it with the learned potential PET-OMat"}, "ground_state": {"method": "r²SCAN+rVV10", "program": "dft", "energy_above_hull_meV_per_atom": 0, "magnetic_order": "none"}, "notes_on_the_results": {"notes": ["Where the gap without exact exchange is narrow or closed, as it is here, HSE06's electronic permittivity can be far off.", "The remaining notes are on the crystal's structure and ground state.", "At its size, the gap in r²SCAN+rVV10 is typically 20 to 40% too narrow, by our tests, and can be under half the real one."]}, "run_times": {"this_property": ["HSE06 single point (7 atoms, 75 k-points): 16 s on 16 vCPUs (AMD EPYC).", "HSE06 DFPT permittivity and Born charges with their ground state (7 atoms, 75 k-points, 144-point k-mesh for the field's response in a reduced basis, 3,168-point k-mesh for the sum of the electric susceptibility, 3×3×3 k-mesh for the exact exchange in that response): 14 min on 32 vCPUs (AMD EPYC).", "Together these used 7.3 vCPU-hours."]}}